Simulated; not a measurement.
{"formula": "Zr4CN", "space_group": "Imma", "property": "relaxed structure and formation energy", "method": {"name": "r²SCAN", "program": "dft", "known_error": "On alloys and other crystals with few anions or none in our tests, it missed measured formation enthalpies by 0.05 eV per atom and volumes by 1.5% on average. Its competing phases and elements may have used any of our builds. Put on one zero, their energies agreed within 0.13 meV per atom in nine of ten, but about one magnetic run in fifty ended in another state."}, "notes": ["A learned potential took the relaxation's first steps, and DFT finished it. No distortion of lower symmetry was looked for, except any that an order of spins or orbitals brings, so the crystal may be unstable against one.", "The hull is built from a list of measured and predicted phases of these elements, in the same method. Most of those were relaxed by a learned potential and then loosely by DFT, which in a few left the potential's cell as it was.", "In our tests the cohesive energies of 22 transition metals missed by 0.4 eV per atom on average, and a compound carries its elements' errors in proportion.", "The states at the Fermi level are averaged over about 0.1 eV.", "A label such as Zr1 counts that element's sites, in the structure's order.", "The formation energy is relative to ω-Zr (lower in r²SCAN than its usual form), graphite and N₂ molecules."], "caution": "Some of these results are doubtful; see the notes after them.", "structure": {"cell": {"a": 6.603, "b": 6.585, "c": 9.294}, "sites": [["Zr", "8h", 0, 0.0087, 0.2447], ["Zr", "8i", 0.2367, 0.25, 0.0049], ["C", "4c", 0.25, 0.25, 0.25], ["N", "4a", 0, 0, 0]], "relaxed_in": "r²SCAN", "before_relaxation": {"source": "a calculated one from the Alexandria database", "space_group": "Imma", "cell": {"a": 6.622, "b": 6.623, "c": 9.317}, "sites": [["Zr", "8h", 0, 0.0087, 0.2451], ["Zr", "8i", 0.237, 0.25, 0.0047], ["C", "4c", 0.25, 0.25, 0.25], ["N", "4a", 0, 0, 0]]}}, "values": {"formation_energy_eV_per_atom": -1.031, "energy_above_hull_meV_per_atom": 42, "cohesive_energy_eV_per_atom": 6.89, "band_gap_eV": 0.0, "states_at_fermi_level_per_eV_per_atom": 0.41, "unenhanced_sommerfeld_coefficient_mJ_per_K2_per_mol_of_atoms": 0.96, "density_g_per_cm3": 6.43, "volume_Å3_per_atom": 16.84, "magnetic_order": "ferromagnetic", "kind_of_order_is_decided_in_this_method": false, "net_moment_μB_per_formula_unit": 0.44, "dimensions_of_bonding": 3, "is_polar": false, "nearest_neighbours_Å": {"Zr–N": 2.27, "Zr–C": 2.28}, "neighbours": {"Zr1": "1 N at 2.28 Å, 2 C at 2.29 Å and 12 Zr at 3.15 to 3.43 Å", "Zr2": "2 N at 2.27 Å, 1 C at 2.28 Å and 12 Zr at 3.13 to 3.48 Å", "C": "6 Zr (2 at 2.28 and 4 at 2.29 Å) [CZr₆ octahedron]", "N": "6 Zr (4 at 2.27 and 2 at 2.28 Å) [NZr₆ octahedron]"}, "lowest_mixture_of_other_formulas": [{"formula": "Zr6C3N", "space_group": "C2/m", "share_of_atoms": 0.556, "formation_energy_eV_per_atom": -1.103, "structure_is_from": "our own calculations"}, {"formula": "Zr4N", "space_group": "Cmce", "share_of_atoms": 0.278, "formation_energy_eV_per_atom": -0.83, "structure_is_from": "Alexandria"}, {"formula": "Zr2N", "space_group": "P4_2/mnm", "share_of_atoms": 0.167, "formation_energy_eV_per_atom": -1.38, "structure_is_from": "the Materials Project"}], "energy_above_that_mixture_meV_per_atom": 42}, "notes_on_the_results": {"notes": ["Through its 2 C and 1 N, Zr1 shares edges with 3 Zr, and corners with 9 Zr (Zr–N/C–Zr 92 to 180°). Through its 1 C and 2 N, Zr2 shares edges with 3 Zr, and corners with 9 Zr (Zr–N/C–Zr 92 to 180°).", "Another structure of this formula, one from Alexandria in space group I4_1md, lies 8 meV per atom below the crystal. That structure has a formation energy of −1.040 eV per atom and 16.6 Å³ per atom, and is listed with 12 atoms in its primitive cell. On its own mesh of k-points, that structure's gap is zero in r²SCAN.", "The magnetic order is undecided, since the lowest states are too close to rank with confidence. DFT often gives a metal weak moments that the real one lacks, so this one's may not be real."]}, "run_times": {"relaxation_and_ground_state": ["The learned potential PET-MAD, first guess at the structure, which DFT may not use (12 atoms): 12 s on 4 vCPUs (AMD EPYC).", "r²SCAN single point, 9 runs (12 atoms): from 13 s (180 k-points, light settings) to 48 s (180 k-points, spin-polarised, light settings) on 4 vCPUs (AMD EPYC), summing to 4.3 min.", "r²SCAN single point, 4 runs (spin-polarised): from 13 s (24 atoms, 90 k-points, light settings) to 31 s (12 atoms, 180 k-points, light settings) on 16 vCPUs (AMD EPYC), summing to 82 s.", "r²SCAN relaxation, 3 runs (12 atoms): from 11 s (192 k-points, 6 steps) to 25 s (432 k-points, 7 steps) on 16 vCPUs (AMD EPYC), summing to 54 s.", "r²SCAN single point with band energies (12 atoms, 432 k-points, bands at 176 k-points, spin-polarised): 31 s on 16 vCPUs (AMD EPYC).", "Together these used 63 vCPU-minutes."]}}